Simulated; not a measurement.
{"formula": "K3ReO4", "space_group": "I-42m", "property": "relaxed structure and formation energy", "method": {"name": "r²SCAN", "program": "dft", "known_error": "On oxides and halides in our tests, it missed measured formation enthalpies by 0.07 eV per atom and volumes by 1% on average. Its competing phases and elements may have used any of our builds. Put on one zero, their energies agreed within 0.13 meV per atom in nine of ten, but about one magnetic run in fifty ended in another state."}, "notes": ["A learned potential took the relaxation's first steps, and DFT finished it. No distortion of lower symmetry was looked for, except any that an order of spins or orbitals brings, so the crystal may be unstable against one.", "The values with spin–orbit coupling rest on a further run, with no atom moved. All the others leave it out.", "The hull is built from a list of measured and predicted phases of these elements, in the same method. Most of those were relaxed by a learned potential and then loosely by DFT, which in a few left the potential's cell as it was.", "In our tests the cohesive energies of 22 transition metals missed by 0.4 eV per atom on average, and a compound carries its elements' errors in proportion.", "A label such as K1 counts that element's sites, in the structure's order.", "The formation energy is relative to bcc K, hcp Re and O₂ molecules.", "Our list of phases has no other structure of this formula, so none was compared.", "The gap in r²SCAN is typically 20 to 30% too narrow, by our tests."], "values": {"formation_energy_eV_per_atom": -1.838, "energy_above_hull_meV_per_atom": 8, "cohesive_energy_eV_per_atom": 4.52, "band_gap_eV": 2.44, "gap_is_direct": false, "least_direct_gap_eV": 2.47, "density_g_per_cm3": 4.13, "volume_Å3_per_atom": 18.46, "magnetic_order": "none", "formation_energy_with_spin_orbit_eV_per_atom": -1.832, "band_gap_with_spin_orbit_eV": 2.41, "least_direct_gap_with_spin_orbit_eV": 2.46, "dimensions_of_bonding": 3, "is_polar": false, "nearest_neighbours_Å": {"Re–O": 1.82, "K–O": 2.67}, "neighbours": {"K1": "4 O at 2.67 Å [KO₄, with angles of 91 and 162°]", "K2": "8 O (4 at 2.69 and 4 at 3.23 Å)", "Re": "4 O at 1.82 Å [ReO₄, with angles of 93 and 153°]", "O": "1 Re at 1.82 Å and 5 K (1 at 2.67, 2 at 2.69 and 2 at 3.23 Å)"}, "shortest_distances_of_other_pairs_Å": {"K–K": 3.65, "K–Re": 3.65}, "lowest_mixture_of_other_formulas": [{"formula": "K2ReO3", "space_group": "P6_3/mcm", "share_of_atoms": 0.5, "formation_energy_eV_per_atom": -1.848, "structure_is_by_analogy": true}, {"formula": "K5ReO6", "space_group": "C2/m", "share_of_atoms": 0.5, "formation_energy_eV_per_atom": -1.845, "structure_is_by_analogy": true}], "energy_above_that_mixture_meV_per_atom": 8}, "structure": {"cell": {"a": 6.23, "c": 7.609}, "sites": [["K", "2a", 0, 0, 0], ["K", "4d", 0, 0.5, 0.25], ["Re", "2b", 0, 0, 0.5], ["O", "8i", 0.2008, 0.2008, 0.445]], "relaxed_in": "r²SCAN", "before_relaxation": {"source": "a calculated one, made by putting other elements into a structure from the Materials Project or the Crystallography Open Database and relaxing it with the learned potential PET-OMat", "space_group": "I-42m", "cell": {"a": 6.317, "c": 7.893}, "sites": [["K", "2a", 0, 0, 0], ["K", "4d", 0, 0.5, 0.25], ["Re", "2b", 0, 0, 0.5], ["O", "8i", 0.1995, 0.1995, 0.4422]]}}, "notes_on_the_results": {"notes": ["The relaxed crystal is itself among the listed phases, one built by analogy with a form of K₃MnO₄.", "No moments survive from a start with parallel spins.", "The band gap is indirect, from the zone-boundary point k = (0.5, 0.5, 0.5) to the zone-boundary point k = (0.5, 0, 0.5). The least direct gap lies at the zone-boundary point k = (0.5, 0, 0.5). Here k is in the reciprocal axes of the conventional cell."]}, "run_times": {"relaxation_and_ground_state": ["r²SCAN single point, 3 runs (8 atoms): from 5 s (75 k-points) to 17 s (75 k-points, spin-polarised) on 4 vCPUs (Intel Xeon), summing to 34 s.", "r²SCAN relaxation (8 atoms, 75 k-points, 6 steps): 21 s on 4 vCPUs (Intel Xeon).", "r²SCAN single point with band energies, 2 runs (8 atoms, 75 k-points): 10 s (bands at 61 k-points) and 12 s (bands at 41 k-points) on 4 vCPUs (Intel Xeon).", "r²SCAN+SOC single point with band energies (8 atoms, 75 k-points, bands at 10 k-points): 11 s on 4 vCPUs (Intel Xeon).", "Together these used 5.9 vCPU-minutes."]}}